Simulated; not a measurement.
{"formula": "Ca2BiPtO6", "space_group": "P2_1/c", "property": "electric field gradients and quadrupole couplings", "method": {"name": "r²SCAN", "program": "dft", "known_error": "In our tests on 74 crystals, none a known magnet or with a U, 83 quadrupole couplings lay typically 10% from the measured ones, but small ones can be far off, and in four salts with nearly degenerate d orbitals Fe's Mössbauer splittings were mostly 1.6 to 3 times too large."}, "notes": ["The gradients are for atoms at rest. Vzz is the tensor's principal value of largest size. A coupling is the size of eQVzz/h, for the isotope's tabulated quadrupole moment Q (Stone, IAEA, INDC(NDS)-0833, 2021, and for Bi arXiv:2503.19488). A site's number counts its element's sites in the structure's order. The gradients are calculated with harder PAW data than usual, which can change the gradients at elements other than Bi by about a tenth.", "Spin–orbit coupling is left out, which can move the gradients at and beside Bi and Pt. In our tests it moved some heavy elements' by next to nothing, and Bi's in Bi₂Se₃ by over half.", "The gradients are those of the magnetic state, whose order, uneven filling of the orbitals or slight distortion can give a site a gradient or an asymmetry that the structure's symmetry forbids. Where it makes a site's atoms differ, the largest is given. An NQR line leaves out the hyperfine field of that order, which would split it.", "The remaining notes are on the crystal's structure and ground state.", "Without a U, r²SCAN can turn an insulating oxide or halide with moments into a metal.", "r²SCAN can give a metal moments that are too large, or that the real one lacks, and can choose the wrong order."], "caution": "Some of these results are doubtful; see the notes after them.", "structure": {"cell": {"a": 5.582, "b": 5.834, "c": 9.668, "beta": 124.1}, "sites": [["Ca", "4e", 0.2736, 0.0641, 0.7519], ["Bi", "2a", 0, 0, 0], ["Pt", "2d", 0.5, 0, 0.5], ["O", "4e", 0.1436, 0.0527, 0.2665], ["O", "4e", 0.2713, 0.6882, 0.0634], ["O", "4e", 0.3876, 0.2106, 0.0657]], "relaxed_in": "r²SCAN", "starting_structure": "a calculated one from the Alexandria database"}, "values": {"sites": {"Ca": {"Vzz_1e21_V_per_m2": -3.01, "asymmetry": 0.66, "isotope": "43Ca", "quadrupole_coupling_size_MHz": 2.97, "highest_NQR_line_MHz": 0.608}, "Bi": {"Vzz_1e21_V_per_m2": -6.6, "asymmetry": 0.61, "Vzz_axis": "at 65° to its shortest bond (to O)", "isotope": "209Bi", "quadrupole_coupling_size_MHz": 67.3, "highest_NQR_line_MHz": 10.9}, "Pt": {"Vzz_1e21_V_per_m2": null}, "O1": {"Vzz_1e21_V_per_m2": 12.5, "asymmetry": 0.49, "isotope": "17O", "quadrupole_coupling_size_MHz": 7.75, "highest_NQR_line_MHz": 2.23}, "O2": {"Vzz_1e21_V_per_m2": 12.9, "asymmetry": 0.27, "isotope": "17O", "quadrupole_coupling_size_MHz": 8.02, "highest_NQR_line_MHz": 2.37}, "O3": {"Vzz_1e21_V_per_m2": 12.6, "asymmetry": 0.28, "isotope": "17O", "quadrupole_coupling_size_MHz": 7.82, "highest_NQR_line_MHz": 2.31}}}, "ground_state": {"method": "r²SCAN", "program": "dft", "energy_above_hull_meV_per_atom": 61, "magnetic_order": "ferromagnetic", "kind_of_order_is_decided_in_this_method": false}, "notes_on_the_results": {"notes": ["In 10²¹ V/m², Vzz comes out as −6.0 (asymmetry 0.84) at Pt. That isn't given as a value, since it's what is left of large parts that cancel, on which our codes have disagreed.", "By Löwdin's projections, Bi's p orbital along the axis of Vzz holds 0.57 electrons, and the two across it 0.55 each on average. These counts move charge from anions to cations, so they compare only between sites with like neighbours, and to about 0.03 electron. In our tests an imbalance of under 0.2 electron followed the gradient poorly.", "At Ca, O1, O2 and O3, a coarser mesh of k-points may change the gradient by up to a quarter, or by 0.04 × 10²¹ V/m² where it is small.", "Where the asymmetry is near 1, Vzz's sign and axis say little.", "The remaining notes are on the crystal's structure and ground state.", "Spin–orbit coupling takes the ground state's density of states at the Fermi level from 0.08 to 0.14 per eV per atom."]}, "run_times": {"this_property": ["r²SCAN single point with electric field gradients, 2 runs (20 atoms, spin-polarised, 800 eV cutoff): 1.8 min (350 k-points) and 3.5 min (756 k-points) on 16 vCPUs (AMD EPYC).", "r²SCAN single point (20 atoms, 350 k-points, spin-polarised): 75 s on 16 vCPUs (AMD EPYC).", "Together these used 1.8 vCPU-hours."]}}